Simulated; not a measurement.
{"formula": "K2Li2ThS4", "space_group": "C2/m", "property": "refractive index and optical absorption", "method": {"name": "r²SCAN by independent particles, moved to HSE06's gap, without excitons, local fields, phonons or spin–orbit coupling", "program": "dft", "known_error": "In our tests on 54 crystals with direct gaps over 1.2 eV, it missed the refractive index measured below the gap by 3% on average, while Abbe numbers were about a quarter too high, and absorption near the edge was often only half the measured."}, "notes": ["The onsets share the error of HSE06's gap. In our tests on 150 semiconductors to which it gave 1 to 4 eV, HSE06 missed the measured gap by 0.3 eV on average, and was up to about 1 eV too narrow in ionic ones.", "Coordinates of k are in the reciprocal axes of the conventional cell.", "The remaining notes are on the crystal's structure and ground state.", "The gap in r²SCAN is typically 20 to 30% too narrow, by our tests."], "values": {"refractive_index_at_long_wavelengths": 2.07, "electronic_permittivity": 4.3, "refractive_index_at_589_nm": 2.16, "refractive_index_at_589_nm_by_polarisation": {"at 9° from c": 2.1, "nearly perpendicular to the bc plane": 2.18, "along b": 2.2}, "birefringence_at_long_wavelengths": 0.084, "birefringence_at_589_nm": 0.102, "abbe_number": 17, "onset_of_direct_absorption_at_1_per_μm_eV": 3.8, "onset_above_band_gap_eV": 0.3, "onset_of_direct_absorption_at_10_per_μm_eV": 4.23, "direct_absorption_at_589_nm_per_μm": 0, "efficiency_of_an_ideal_solar_cell_0.5_μm_thick_by_direct_absorption_percent": 0.4}, "structure": {"cell": {"a": 14.983, "b": 4.152, "c": 7.537, "beta": 110.73}, "sites": [["K", "4i", 0.1395, 0, 0.5646], ["Li", "4i", 0.3158, 0, 0.0108], ["Th", "2a", 0, 0, 0], ["S", "4i", 0.1981, 0, 0.1693], ["S", "4i", 0.4814, 0, 0.2351]], "relaxed_in": "r²SCAN", "starting_structure": "a calculated one from the Alexandria database"}, "ground_state": {"method": "r²SCAN", "program": "dft", "energy_above_hull_meV_per_atom": 20, "magnetic_order": "none"}, "notes_on_the_results": {"notes": ["Every transition is moved up by 0.44 eV, which makes the least direct gap 3.49 eV, as in HSE06. That is also its band gap.", "The transition across r²SCAN's least direct gap, at the zone-boundary point k = (1, 0, 0), is forbidden or nearly so: its Kane energy 2|p|²/m is under 0.01 eV. The first transition at that point whose mean Kane energy is 1 eV or more lies 0.73 eV higher.", "Direct absorption that is under 1 per μm, but can still matter in a thick piece, begins at the least direct gap of 3.49 eV.", "Some polarisation reaches 1 per μm at 3.76 eV, and at 4.24 eV all of them do, a spread of 0.48 eV. The first polarisation lies at 4° from c and the last nearly perpendicular to the bc plane, 89° apart.", "Up to 10 eV, the mean ε₂, smoothed by 0.1 eV, has peaks of 6.7 at 5.6 eV and 6.2 at 7.8 eV."]}, "run_times": {"this_property": ["HSE06 single point with band energies (9 atoms, 36 k-points, bands at 5 k-points): 14 s on 16 vCPUs (Intel Xeon).", "r²SCAN single point with independent-particle optics (9 atoms, 80 k-points, 83 bands, k·p interpolation between the k-points): 28 s on 4 vCPUs (AMD EPYC).", "r²SCAN single point with independent-particle optics (9 atoms, 80 k-points, 1 k-point for the optics, 31 empty bands): 9 s on 4 vCPUs (AMD EPYC).", "Together these used 6.2 vCPU-minutes."]}}